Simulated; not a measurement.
{"formula": "GdCrCl6", "space_group": "C2", "property": "electric field gradients and quadrupole couplings", "method": {"name": "r²SCAN+U+rVV10 (U = 1 eV on Cr)", "program": "dft", "known_error": "In our tests on 74 crystals, none a known magnet or with a U, 83 quadrupole couplings lay typically 10% from the measured ones, but small ones can be far off, and in four salts with nearly degenerate d orbitals Fe's Mössbauer splittings were mostly 1.6 to 3 times too large."}, "notes": ["The gradients are for atoms at rest. Vzz is the tensor's principal value of largest size. A coupling is the size of eQVzz/h, for the isotope's tabulated quadrupole moment Q (Stone, IAEA, INDC(NDS)-0833, 2021). A site's number counts its element's sites in the structure's order.", "Spin–orbit coupling is left out, which can move the gradients at and beside Gd. In our tests it moved some heavy elements' by next to nothing, and Bi's in Bi₂Se₃ by over half.", "The gradient at Gd is less sure than the known error says: in our tests on three metals, Gd's was 0.4 to 1.6 times the measured one.", "The gradients are those of the magnetic state, whose order, uneven filling of the orbitals or slight distortion can give a site a gradient or an asymmetry that the structure's symmetry forbids. Where it makes a site's atoms differ, the largest is given. An NQR line leaves out the hyperfine field of that order, which would split it.", "The remaining notes are on the crystal's structure and ground state.", "In our tests on five chlorides and bromides, the gap in r²SCAN with a U was up to 1.5 eV too narrow.", "r²SCAN+U+rVV10 can choose the wrong magnetic order, or give one to a crystal that really has none."], "caution": "The crystal's structure or ground state is in some doubt; see the notes after the results.", "values": {"sites": {"Gd": {"Vzz_1e21_V_per_m2": 8.68, "asymmetry": 0.33, "isotope": "155Gd", "quadrupole_coupling_size_MHz": 267, "highest_NQR_line_MHz": 136}, "Cr": {"Vzz_1e21_V_per_m2": -0.63, "asymmetry": 0.48, "isotope": "53Cr", "quadrupole_coupling_size_MHz": 2.28, "highest_NQR_line_MHz": 1.18}, "Cl1": {"Vzz_1e21_V_per_m2": 10.6, "asymmetry": 0.59, "Vzz_axis": "towards a neighbouring Cr", "isotope": "35Cl", "quadrupole_coupling_size_MHz": 21.0, "highest_NQR_line_MHz": 11.1}, "Cl2": {"Vzz_1e21_V_per_m2": 10.6, "asymmetry": 0.6, "Vzz_axis": "towards a neighbouring Cr", "isotope": "35Cl", "quadrupole_coupling_size_MHz": 21.0, "highest_NQR_line_MHz": 11.1}, "Cl3": {"Vzz_1e21_V_per_m2": 10.4, "asymmetry": 0.62, "Vzz_axis": "towards a neighbouring Cr", "isotope": "35Cl", "quadrupole_coupling_size_MHz": 20.5, "highest_NQR_line_MHz": 10.9}}}, "structure": {"cell": {"a": 6.455, "b": 11.175, "c": 6.194, "beta": 110.43}, "sites": [["Gd", "2a", 0, 0, 0], ["Cr", "2a", 0, 0.6679, 0], ["Cl", "4c", 0.2203, 0.6685, 0.7661], ["Cl", "4c", 0.2259, 0.8159, 0.2442], ["Cl", "4c", 0.2284, 0.519, 0.241]], "relaxed_in": "r²SCAN+U+rVV10 (U = 1 eV on Cr)", "starting_structure": "a calculated one from the Open Quantum Materials Database"}, "ground_state": {"method": "r²SCAN+U+rVV10", "program": "dft", "energy_above_hull_meV_per_atom": 52, "magnetic_order": "ferrimagnetic", "kind_of_order_is_decided_in_this_method": false}, "notes_on_the_results": {"notes": ["By Löwdin's projections, Cl1's p orbital along the axis of Vzz holds 1.70 electrons, and the two across it 1.85 each on average; Cl2's p orbital along the axis of Vzz holds 1.70 electrons, and the two across it 1.86 each on average; Cl3's p orbital along the axis of Vzz holds 1.71 electrons, and the two across it 1.86 each on average. These counts move charge from anions to cations, so they compare only between sites with like neighbours, and to about 0.03 electron. In our tests an imbalance of under 0.2 electron followed the gradient poorly.", "The remaining notes are on the crystal's structure and ground state.", "The magnetic order is undecided, since the lowest states are too close to rank with confidence.", "The gap depends on the order: in r²SCAN+U+rVV10 and on the same k-points, another state, with opposed spins and no net moment, has a gap that is 0.25 eV wider."]}, "run_times": {"this_property": ["r²SCAN+U+rVV10 single point with electric field gradients (8 atoms, 192 k-points, spin-polarised): 45 s on 16 vCPUs (Intel Xeon).", "r²SCAN+U+rVV10 single point (8 atoms, 192 k-points, spin-polarised): 28 s on 16 vCPUs (AMD EPYC).", "Together these used 19 vCPU-minutes."]}}